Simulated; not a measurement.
{"formula": "NaAg2YCl6", "space_group": "R3", "property": "electric field gradients and quadrupole couplings", "method": {"name": "r²SCAN+rVV10", "program": "dft", "known_error": "In our tests on 74 crystals, 83 quadrupole couplings of various elements lay typically 10% from the measured ones, and within 25% four times in five, though small ones can be far off."}, "notes": ["The gradients are for atoms at rest. Vzz is the tensor's principal value of largest size. A coupling is the size of eQVzz/h, for the isotope's tabulated quadrupole moment Q (Stone, IAEA, INDC(NDS)-0833, 2021). A site's number counts its element's sites in the structure's order.", "The remaining notes are on the crystal's structure and ground state.", "r²SCAN+rVV10 puts Cu's and Ag's filled d levels too high, so such a compound's gap is typically 1 to 2 eV too narrow, and can close."], "caution": "Some of these results are doubtful; see the notes after them.", "values": {"sites": {"Na": {"Vzz_1e21_V_per_m2": 0.062, "asymmetry": 0.0, "isotope": "23Na", "quadrupole_coupling_size_MHz": 0.157, "highest_NQR_line_MHz": 0.078}, "Ag1": {"Vzz_1e21_V_per_m2": 2.33, "asymmetry": 0.0}, "Ag2": {"Vzz_1e21_V_per_m2": 2.08, "asymmetry": 0.0}, "Y": {"Vzz_1e21_V_per_m2": -0.054, "asymmetry": 0.0}, "Cl1": {"Vzz_1e21_V_per_m2": -4.32, "asymmetry": 0.53, "Vzz_axis": "at 77° to its shortest bond (to Ag)", "isotope": "35Cl", "quadrupole_coupling_size_MHz": 8.53, "highest_NQR_line_MHz": 4.46}, "Cl2": {"Vzz_1e21_V_per_m2": -4.7, "asymmetry": 0.97, "Vzz_axis": "at 88° to its shortest bond (to Y)", "isotope": "35Cl", "quadrupole_coupling_size_MHz": 9.28, "highest_NQR_line_MHz": 5.32}}}, "structure": {"cell": {"a": 6.804, "c": 18.484}, "sites": [["Na", "3a", 0, 0, 0], ["Ag", "3a", 0, 0, 0.1971], ["Ag", "3a", 0, 0, 0.7015], ["Y", "3a", 0, 0, 0.5044], ["Cl", "9b", 0.0035, 0.696, 0.5933], ["Cl", "9b", 0.005, 0.3568, 0.7615]], "relaxed_in": "r²SCAN+rVV10", "starting_structure": "a calculated one from the Alexandria database"}, "ground_state": {"method": "r²SCAN+rVV10", "program": "dft", "energy_above_hull_meV_per_atom": 16, "magnetic_order": "none"}, "notes_on_the_results": {"notes": ["By Löwdin's projections, Cl1's p orbital along the axis of Vzz holds 1.90 electrons, and the two across it 1.84 each on average; Cl2's p orbital along the axis of Vzz holds 1.90 electrons, and the two across it 1.83 each on average. These counts move charge from anions to cations, so they compare only between sites with like neighbours, and to about 0.03 electron. In our tests an imbalance of under 0.2 electron followed the gradient poorly.", "Where the asymmetry is near 1, Vzz's sign and axis say little."]}, "run_times": {"this_property": ["r²SCAN+rVV10 single point with electric field gradients (10 atoms, 196 k-points): 32 s on 4 vCPUs (Intel Xeon).", "r²SCAN+rVV10 single point (10 atoms, 196 k-points): 34 s on 4 vCPUs (Intel Xeon).", "Together these used 4.4 vCPU-minutes."]}}